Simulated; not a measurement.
{"formula": "Cu2BeSiSe4", "space_group": "I-42m", "property": "point defect", "of": {"defect": "Se vacancy"}, "method": {"name": "DD-RSH-CAM supercell at one k-point, with the atoms held where r²SCAN left them after a search in PBEsol, and corrected for its size", "program": "VASP 6.6.1, with our DFT code for the band gap and the permittivities, and pydefect 0.10.1 for the correction", "known_error": "Seven anion vacancies' levels were 0.2 eV from measured ones on average."}, "notes": ["Charges from +2 to −2 were calculated, in a supercell of 48 atoms whose images lie 10.1 Å apart. There, at one mean-value k-point, away from Γ, VASP relaxed 17 defect structures with PBEsol, and then, with r²SCAN, the best at each charge that the defect held. A relaxation stops, often at its first step in the second functional, once it is predicted to gain under 4 meV more in the first or 8 meV in the second, and that gain is counted. One that runs out of steps may have up to 50 meV left. The size correction (after Kumagai and Oba) uses a static permittivity of 9.5 to 10.0 by axis.", "The remaining notes are on the crystal's structure and ground state.", "Another structure of this formula, one from our own calculations in space group I-4, lies 34 meV per atom below the crystal.", "r²SCAN puts Cu's and Ag's filled d levels too high, so such a compound's gap is typically 0.6 to 1.1 eV too narrow, and can close."], "caution": "Some of these results are doubtful; see the notes after them.", "structure": {"cell": {"a": 5.312, "c": 11.176}, "sites": [["Cu", "4d", 0, 0.5, 0.25], ["Be", "2a", 0, 0, 0], ["Si", "2b", 0, 0, 0.5], ["Se", "8i", 0.247, 0.247, 0.1187]], "relaxed_in": "r²SCAN", "starting_structure": "a calculated one, made by putting other elements into a structure from the Materials Project or the Crystallography Open Database and relaxing it with the learned potential PET-OMat"}, "values": {"host_band_gap_eV": 2.11, "stable_charges": [0, -1, -2], "transition_levels": [{"charges": "0/-1", "above_valence_band_eV": 1.05, "below_conduction_band_eV": 1.05}, {"charges": "-1/-2", "above_valence_band_eV": 1.74, "below_conduction_band_eV": 0.37}]}, "ground_state": {"method": "r²SCAN", "program": "our DFT code", "energy_above_hull_meV_per_atom": 37, "magnetic_order": "none"}, "notes_on_the_results": {"notes": ["VASP then ran DD-RSH-CAM on three of the defect's structures and on the perfect cell, with the atoms held. Those are the states that were stable in r²SCAN or might become so, and the hybrid hasn't tested any other charge. The valence-band top is the perfect cell's highest level, moved by r²SCAN's step from its k-point to the true top, and the gap of 2.1 eV is DD-RSH-CAM's by our DFT code. DD-RSH-CAM's share of exact exchange falls from 100% at short range to 13% at long range, which is the inverse of the crystal's electronic permittivity, and is half way between at 0.4 Å. In our tests DD-RSH-CAM gives Cu₂O its measured gap, but makes those of CuCl, CuBr and CuI 0.5 to 0.8 eV too wide.", "As the Fermi level rises through the gap, the defect's charge goes from 0 to −1, then −2. (0/−1) lies 1.05 eV above the valence-band top and 1.05 eV below the conduction-band bottom. (−1/−2) lies 1.74 eV above the valence-band top and 0.37 eV below the conduction-band bottom. No positive state was found to be stable in the gap.", "Counting from the valence-band top, the study from r²SCAN's energies, in HSE06's gap of 1.7 eV, has (0/−2) at 1.15 eV. That puts (0/−2) 0.56 eV below HSE06's conduction-band bottom.", "At a charge of 0, one Cu atom nearby moves 2.8 Å, into the empty site, and then has 1 Si at 2.32 Å, 1 Be at 2.38 Å, 2 Cu at 2.41 to 2.81 Å and 3 Se at 2.47 to 2.67 Å, while one other Cu atom moves 2.8 Å. At a charge of −1, with one unpaired electron and 65% of the atoms' spin on one Be, two Cu and one Si, one Cu atom nearby moves 1.8 Å towards the site, and then has 1 Cu at 2.29 Å, 1 Be at 2.39 Å, 1 Si at 2.42 Å and 1 Se at 2.42 Å, while one other Cu atom moves 1.8 Å towards the site. At a charge of −2, one Cu atom nearby moves 1.7 Å towards the site, and then has 1 Cu at 2.26 Å, 1 Be at 2.30 Å, 1 Se at 2.42 Å and 1 Si at 2.44 Å, while one other Cu atom moves 1.7 Å towards the site.", "At a charge of −2, DD-RSH-CAM leaves a force of 0.9 eV/Å, net of any in the perfect cell, on an atom, so that state might gain up to some tenths of an eV by relaxing.", "At a charge of 0 it has in effect become Cu on Se's site beside a vacancy of Cu. No barrier to that change was calculated, so a plain vacancy may persist, with other levels. Only the nearest neighbours are listed, so longer bonds may be left out."]}, "run_times": {"this_property": ["Our DFT code, r²SCAN DFPT permittivity and Born charges with their ground state (8 atoms, 147 k-points, 9×9×9 k-mesh for the density and further k-points of its own for the field's response): 42 s on 16 vCPUs (AMD EPYC).", "Our DFT code, RPA@r²SCAN dielectric matrix at one q-point with its ground state (8 atoms, 4 k-points, 658 empty bands, 150 eV screening cutoff): 11 s on 16 vCPUs (AMD EPYC).", "Our DFT code, DD-RSH-CAM single point (8 atoms, 5×5×5 k-mesh): 52 s on 16 vCPUs (AMD EPYC).", "Our DFT code, DD-RSH-CAM's screened stand-in single point with band energies (8 atoms, 5×5×5 k-mesh, bands at 5 k-points): 1.7 min on 16 vCPUs (AMD EPYC).", "Our DFT code, r²SCAN single point (8 atoms, 75 k-points): 9 s on 4 vCPUs (AMD EPYC).", "Our DFT code, HSE06 single point with band energies (8 atoms, 5×5×5 k-mesh, bands at 5 k-points): 1.8 min on 16 vCPUs (AMD EPYC).", "Our DFT code, r²SCAN single point with band energies (8 atoms, 147 k-points, bands at 4 k-points): 9 s on 4 vCPUs (AMD EPYC).", "Our DFT code, r²SCAN DFPT Γ-point phonons, permittivity and Born charges with their ground state (8 atoms, 147 k-points, 9×9×9 k-mesh for the density and further k-points of its own for the field's response): 55 s on 16 vCPUs (AMD EPYC).", "pydefect, finite-size charge corrections, 17 runs: 1 to 3 s each on 4 vCPUs (AMD EPYC), summing to 37 s.", "Its runs, timed or not, include those on the perfect crystal, and the semilocal search for the defect's structures."]}}